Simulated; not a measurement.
{"formula": "C12H7BrN2O2S", "space_group": "P-1", "property": "Bader charges", "method": {"name": "r²SCAN+rVV10, with Bader's analysis of the density", "program": "our DFT code", "known_error": "In our tests on over 100 crystals, our DFT code's and VASP's mean charges of an element differed by 0.01 e in the median, and by about 0.3 e at most, in perchlorates, where our DFT code's match a calculation with all the electrons."}, "notes": ["Sites are numbered by element in the order of the structure's list, and are given only where an element's atoms differ by 0.05 e or more.", "A Bader charge is not an oxidation state: in a salt it's usually smaller, and in an alloy it also counts how the atoms share the space.", "Our own script averages the atoms' charges, and gives any maximum of the density on a bond between two like atoms of a non-metal or metalloid to those atoms.", "The remaining notes are on the crystal's structure and ground state.", "In a crystal of molecules, the gap in r²SCAN+rVV10 was typically 35 to 45% narrower than by G₀W₀ in our tests."], "structure": {"cell": {"a": 7.246, "b": 8.568, "c": 9.646, "alpha": 108.58, "beta": 93.43, "gamma": 96.13}, "sites": [["C", "2i", 0.0792, 0.3697, 0.0996], ["C", "2i", 0.1506, 0.833, 0.9729], ["C", "2i", 0.1541, 0.1017, 0.3419], ["C", "2i", 0.1655, 0.9469, 0.3592], ["C", "2i", 0.2193, 0.7409, 0.8484], ["C", "2i", 0.2259, 0.2492, 0.4529], ["C", "2i", 0.2477, 0.9466, 0.492], ["C", "2i", 0.2782, 0.8066, 0.5459], ["C", "2i", 0.3093, 0.2469, 0.5865], ["C", "2i", 0.3164, 0.0942, 0.6043], ["C", "2i", 0.3873, 0.0524, 0.7337], ["C", "2i", 0.395, 0.7841, 0.7873], ["H", "2i", 0.0863, 0.107, 0.2404], ["H", "2i", 0.1102, 0.8327, 0.2722], ["H", "2i", 0.2225, 0.9494, 0.0472], ["H", "2i", 0.2155, 0.3675, 0.4366], ["H", "2i", 0.3662, 0.3603, 0.6736], ["H", "2i", 0.455, 0.6738, 0.7265], ["H", "2i", 0.4966, 0.8605, 0.8779], ["O", "2i", 0.2408, 0.6579, 0.4846], ["O", "2i", 0.4525, 0.1428, 0.8548], ["N", "2i", 0.0184, 0.2298, 0.9973], ["N", "2i", 0.3628, 0.8788, 0.6892], ["S", "2i", 0.0621, 0.5663, 0.761], ["Br", "2i", 0.2999, 0.5047, 0.099]], "relaxed_in": "r²SCAN+rVV10", "starting_structure": "a measured one from the Crystallography Open Database"}, "values": {"mean_charges_e": {"C": 0.33, "H": 0.09, "O": -1.2, "N": -1.27, "S": 0.36, "Br": 0.03}, "charges_of_unlike_sites_e": {"C1": 0.46, "C2": 0.5, "C3": -0.04, "C4": 0.0, "C5": -0.23, "C6": -0.03, "C7": -0.05, "C8": 1.48, "C9": 0.0, "C10": -0.05, "C11": 1.48, "C12": 0.39}, "mean_basin_volumes_Å3": {"C": 9.3, "H": 6.3, "O": 18.6, "N": 14.1, "S": 23.5, "Br": 34.2}}, "ground_state": {"method": "r²SCAN+rVV10", "program": "our DFT code", "energy_above_hull_meV_per_atom": 292, "magnetic_order": "none"}, "run_times": {"this_property": ["Our DFT code, r²SCAN+rVV10 single point with Bader charges (50 atoms, 75 k-points): 30 s on 16 vCPUs (AMD EPYC)."]}}